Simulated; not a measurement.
{"formula": "Ag2VO2(AsO4)", "space_group": "P-1", "property": "point defect", "of": {"defect": "As on V's site"}, "method": {"name": "r²SCAN supercell at one k-point, searched from several starting structures in PBEsol, relaxed in VASP, given its energies by single points in our DFT code, corrected for its size, and set against HSE06's band edges", "program": "VASP 6.6.1 for the supercells' structures, with our DFT code for their energies, our DFT code for the band edges and the permittivity, and pydefect 0.10.1 for the correction", "known_error": "This sort of defect wasn't checked systematically, but donors' levels deeper than 0.1 eV were 0.4 eV from measured ones on average, and anion vacancies' 0.6 eV, and localised holes were up to 0.8 eV too deep; formation energies were 0.5 eV off for Schottky and Frenkel pairs, nearly all in halides, and a like calculation of neutral oxygen vacancies was 0.8 eV off. All those tests but the oxygen vacancies' had VASP's energies for the supercells, and not our DFT code's. The cells weren't relaxed again in our DFT code, which would usually change the energies only slightly."}, "notes": ["Charges from +2 to −2 were calculated, in a supercell of 100 atoms whose images lie 9.8 Å apart. There, at one mean-value k-point, away from Γ, VASP relaxed 16 defect structures with PBEsol, and then, with r²SCAN, the best at each charge that the defect held. A relaxation stops, often at its first step in the second functional, once it is predicted to gain under 4 meV more in the first or 8 meV in the second, and that gain is counted. One that runs out of steps may have up to 50 meV left. The size correction (after Kumagai and Oba) uses a static permittivity of 9 to 27 by axis.", "O₂ is taken as no richer than at 1000 K and 1 bar, and all else is at 0 K.", "An electron that might trap itself beside it wasn't sought. Only the nearest neighbours are listed, so longer bonds may be left out. In such a compound of V, HSE06's gap may be too wide as well as too narrow, and the levels' depths err with it. The edges' error also passes into the formation energies of charged states, and of those with a shallow or localised carrier.", "The remaining notes are on the crystal's structure and ground state.", "r²SCAN puts Cu's and Ag's filled d levels too high, so such a compound's gap is typically 0.8 to 1.5 eV too narrow, and can close."], "caution": "Some of these results are doubtful; see the notes after them.", "structure": {"cell": {"a": 6.424, "b": 6.376, "c": 7.098, "alpha": 92.69, "beta": 115.85, "gamma": 89.47}, "sites": [["Ag", "2i", 0.1098, 0.3851, 0.2106], ["Ag", "2i", 0.3136, 0.5956, 0.6514], ["V", "2i", 0.1196, 0.08, 0.7296], ["As", "2i", 0.3461, 0.8504, 0.1906], ["O", "2i", 0.0022, 0.7952, 0.4999], ["O", "2i", 0.1653, 0.9966, 0.2579], ["O", "2i", 0.2103, 0.2685, 0.9083], ["O", "2i", 0.2259, 0.8114, 0.926], ["O", "2i", 0.3963, 0.6191, 0.3075], ["O", "2i", 0.4075, 0.0053, 0.7201]], "relaxed_in": "r²SCAN", "starting_structure": "a calculated one from the Materials Project"}, "values": {"host_band_gap_eV": 2.91, "stable_charges": [1, 0], "further_charges_may_be_stable": true, "transition_levels": [{"charges": "+1/0", "above_valence_band_eV": 0.67, "below_conduction_band_eV": 2.23, "kind": "hole localised at the defect"}], "formation_energy_with_fermi_level_at_valence_band_top_eV": {"+1": 0.18, "0": 0.86}, "formation_energy_with_fermi_level_in_mid_gap_eV": 0.86, "growth_for_these_energies": {"favours_the_defect": "most", "chemical_potentials_from_elements_at_0_K_eV": {"As": -1.56, "V": -5.92}, "in_equilibrium_with": ["solid AgAsO₃ from the Materials Project", "solid Ag₃AsO₄ (structure by analogy)", "solid AgV₃O₈ from Alexandria"]}, "unpaired_electrons": {"+1": 1, "0": 0}}, "ground_state": {"method": "r²SCAN", "program": "our DFT code", "energy_above_hull_meV_per_atom": 1, "magnetic_order": "none"}, "notes_on_the_results": {"notes": ["Aligned by the mean electrostatic potential, HSE06's valence-band top lies 0.77 eV below r²SCAN's, and its conduction-band bottom 0.49 eV above r²SCAN's, whose gap is 1.65 eV with the supercell's settings. Unless it is said below, a deep level stays put while those edges move, so its depth changes by that edge's shift.", "The formation energies and levels are from single points in our DFT code with r²SCAN, at the same k-point, on the structures that VASP relaxed: the perfect cell's and the defect's at charges of +1, 0, −1 and −2, and also as the trapped hole distorts it. The elements' energies are our DFT code's too, as the chemical potentials are. The structures, the spins, the orbitals that decide which states count and the relaxation that follows a capture are VASP's. So are r²SCAN's own gap and band edges above, and the energy by which the perfect crystal traps a carrier, which therefore compares only roughly with the energies here.", "At the level (+1/0) the hole is localised on a single Ag (one with 4 O neighbours). Its energy is taken from the orbital that it empties, in the distorted cell with that orbital filled, since r²SCAN would spread it out, and moves with the valence-band top from r²SCAN to HSE06.", "At a charge of 0, it has 6 O at 1.70 to 2.02 Å, where V had 5 O at 1.62 to 2.17 Å. At a charge of −1, with one unpaired electron and 82% of the atoms' spin on one V, it has 6 O at 1.71 to 2.06 Å, where V had 5 O at 1.62 to 2.17 Å. At a charge of −2, it has 3 O at 1.74 to 2.10 Å, where V had 4 O at 1.62 to 1.94 Å (of which 1 O is now 2.15 Å away), and one O atom has moved 0.8 Å away from the defect's site. At a charge of +1 the defect has the localised hole. 58% of its orbital is on one Ag, with 20% in all on two O nearby. The Ag's 4 bonds to O, of 2.23 to 2.47 Å, change by between −0.27 and +0.10 Å. The Ag moves 0.29 Å relative to those neighbours.", "The following capture's numbers are only for information, and aren't settled, since the energy of one of its two charges isn't. At a charge of −1 the defect can capture a hole from the valence-band top, which frees 2.13 eV. The atoms then move, by 2.4 amu^½ Å in mass-weighted distance, and give 0.60 eV to phonons, so the emission peaks at 1.53 eV. Of that relaxation, 0.20 eV is the correction for the cell's size, mostly for the ions' polarisation beyond it. The motion and its forces are only those within the cell. By the forces that set off that motion, the phonons' mean energy is 75 meV, and so the Huang–Rhys factor is 8.0. That makes the band 0.50 eV wide at half its height in the cold, and 0.53 eV at 300 K. The two states' parabolas cross 0.98 eV up, which is the classical barrier to capture without light. Any error in HSE06's gap passes into these energies.", "At a charge of −1, but for the move of the conduction-band bottom to HSE06's, electrons are bound hardly more deeply than in the perfect crystal, if at all, and may lie on the host. So that charge isn't counted. By this method a hole also traps itself in the perfect crystal, by 0.36 eV, so no more than the rest of its depth binds it to the defect. Whether a charge more negative than 0 is stable isn't known, since that turns on an energy that this method can't give.", "These numbers aren't settled, and are only for information. With the Fermi level at the valence-band top, the formation energy came out at 2.99 eV at a charge of −1 and 5.46 eV at −2. Counted from the valence-band top, the runs put the level (0/−1) at 2.13 eV and the level (−1/−2) at 2.46 eV.", "The remaining notes are on the crystal's structure and ground state.", "The crystal's relaxation moved far from the starting structure."]}, "run_times": {"this_property": ["Our DFT code, r²SCAN single point (20 atoms, 36 k-points): 11 s on 4 vCPUs (AMD EPYC).", "Our DFT code, HSE06 single point with band energies (20 atoms, 36 k-points, bands at 8 k-points): 3.4 min on 16 vCPUs (AMD EPYC).", "Our DFT code, r²SCAN single point with band energies (20 atoms, 72 k-points, bands at 4 k-points): 10 s on 16 vCPUs (AMD EPYC).", "Our DFT code, r²SCAN DFPT Γ-point phonons, permittivity and Born charges with their ground state (20 atoms, 72 k-points, further k-points of its own for the field's response): 2.2 min on 16 vCPUs (AMD EPYC).", "Our DFT code, r²SCAN DFPT Γ-point phonons with their ground state (20 atoms, 240 k-points): 4.2 min on 16 vCPUs (AMD EPYC).", "pydefect, finite-size charge corrections, 26 runs: 2 to 11 s each on 4 vCPUs, summing to 1.7 min.", "Our DFT code, r²SCAN single point, 6 runs (100 atoms, 1 k-point): from 40 s to 4.6 min (spin-polarised, charged cell) on 4 vCPUs (Intel Xeon), summing to 11 min.", "Our DFT code, r²SCAN single point with band energies (20 atoms, 72 k-points, bands at 15 k-points): 35 s on 4 vCPUs (Intel Xeon).", "Its runs, timed or not, include those on the perfect crystal, and any on an element, but not those behind its hull of competing phases."]}}